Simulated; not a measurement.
{"material": "amorphous SiO₂/largely crystalline HfO₂ with an oxide layer of Be, at 10.9×10¹⁴ cations/cm²", "family": "thinner and thicker dipole layers between amorphous silica and largely crystalline hafnia", "design": {"dopant": "Be", "codopant": null, "share": 50, "cations": 12}, "added_cations_1e14_per_cm2": {"Be": 10.88}, "method": "Learned potentials made this structure. NEP89 quenched the two films, and PET-MAD relaxed them, and then, with every mass set to 25 u, melted the middle of the stack at 5000 K, held it at 3200 K for 4.5 ps, cooled it to 1400 K in 9 ps and then to 100 K, and relaxed it. r²SCAN at 500 eV (PAW, Γ point, dipole correction) then relaxed it for up to 12 steps, towards 0.12 eV/Å. Atoms tagged 0 stayed where the potentials put them, and those tagged 2 moved as one body. The undoped stacks' and crystalline oxides' values were calculated beforehand in the DFT code, with the same PAW files. A threshold shift is the vacuum step of a blank, which is the same stack with a layer of HfO₂, less this stack's. The blank's layer has as many cations as this one. What HSE06 adds to the blank is taken from a blank with eight. No cell was tested for whether bonds still join the silica to the hafnia.", "check_against_measurements": "At this dose the method failed its check. With La, Al and Y, mean shifts from the blank were 0.37 V off, where predicting no shift gives 0.29, though the three came out in the measured order. From the stack with no layer, which wasn't the check's zero, they were 0.20 V off. The measured values were interpolated or scaled from other doses, and the other elements and quantities are unchecked at this one. No measured shift was compared for Be.", "limits": "There is no silicon channel, gate metal or fixed charge, and the layer was put at the interface by hand. The potentials have no explicit long-range electrostatics. PET-MAD's energies favour large dipoles more than r²SCAN's do, so it probably exaggerates differences between layers. The slab's free faces can set its gap. The melt's height is fixed by an assumed volume for each oxide, which the added thickness mostly repeats.", "note": "This is one small glass. Its step scatters from glass to glass by 0.6 to 1.2 V, depending on the layer, so only the mean of many is a prediction. A state's shares are as the DFT code divides it among the atoms, and another division would give other shares.", "zero_of_the_shifts": "The blank only adds HfO₂ to HfO₂, which should shift nothing, yet its vacuum step lies 0.41 ± 0.05 V from that of the stack with no layer, for an unknown cause. So the zero of these shifts is unsure by about that much, and those from the blank were mostly more negative than the measured ones. This layer's mean shift is negative from the blank and positive from the stack with no layer, so the calculation doesn't show which way it moves a threshold.", "threshold_shift_of_all_cells_V": {"mean": -0.054, "standard_error": 0.084, "cells": 128, "mean_from_the_stack_with_no_layer": 0.356}, "r2SCAN": {"vacuum_step_hafnia_less_silica_eV": -3.009, "slab_gap_eV": 3.434, "highest_filled_state_shares": {"O": 0.94, "Si": 0.03, "Hf": 0.0, "Be": 0.02}, "lowest_empty_state_shares": {"O": 0.39, "Si": 0.0, "Hf": 0.6, "Be": 0.0}, "threshold_shift_V": 1.027, "largest_force_left_eV_per_angstrom": 0.082, "dopants": {"Be": {"effective_coordination_number": 3.13, "oxygen_bond_angstrom": 1.573, "share_of_its_oxygens_on_Si": 0.54, "share_of_its_oxygens_on_Hf": 0.61}}, "Si_O_Si_bridges": 39, "oxygens_on_one_Si": 18, "O_O_bonds": 0}, "structure_from_the_learned_potentials": {"cell_angstrom": [10.5, 10.5, 28.0], "elements": "O O O O Si O Si O O O O O Si O O Si Si Si O Si Si O O O Si O Si O O Si O O O Si O O O O O Si Si O O Si O O O O O Si Si O O O O O O Si Si O Si O O O Si Si O O Si O O Si O O Hf Hf O O O O O O O O O Hf Hf O Hf O Hf Hf Hf Hf O O Hf O Hf O O O O O O O O Hf Hf O Hf Hf Hf O O O Hf O O O O O O Hf O Hf O O O O O O Hf Hf O O O Hf O O O O Hf Hf O Be Be O Be O O O Be Be Be Be O O O Be Be O Be Be O Be O O", "tags": "101100001101111010111001000011101101111100010001011101000000111001010010112112121122211212111222212212111212222211222221211211111212212111122212111111111111111111111111", "positions_angstrom": [[3.316, 7.89, 10.263], [8.443, 6.073, 7.748], [4.92, 5.734, 10.232], [5.429, 9.942, 12.103], [9.724, 2.888, 8.229], [2.887, 0.908, 7.934], [4.263, 3.494, 6.902], [10.034, 6.24, 5.738], [8.604, 8.97, 15.611], [2.237, 3.589, 12.962], [4.219, 4.968, 6.235], [7.642, 5.497, 10.145], [3.463, 1.826, 9.198], [8.264, 9.289, 12.988], [10.054, 6.554, 10.002], [7.697, 0.242, 5.759], [2.169, 2.285, 11.97], [8.454, 5.959, 6.115], [6.887, 1.323, 11.247], [0.786, 5.983, 10.946], [3.655, 6.547, 15.625], [3.634, 6.554, 8.097], [2.22, 6.694, 5.932], [8.782, 2.964, 11.793], [1.938, 1.7, 6.847], [7.77, 4.581, 5.525], [6.352, 8.117, 6.019], [4.83, 7.526, 5.874], [6.234, 3.856, 11.576], [5.82, 0.226, 10.705], [6.457, 10.281, 14.452], [3.028, 2.708, 6.146], [8.912, 8.853, 8.949], [8.995, 5.62, 9.209], [8.655, 2.882, 7.042], [9.45, 1.916, 9.488], [0.14, 4.832, 11.828], [7.05, 2.384, 13.672], [2.468, 2.324, 10.385], [7.201, 2.672, 12.039], [7.491, 9.409, 8.402], [9.236, 10.458, 5.316], [0.541, 7.594, 7.833], [9.304, 9.305, 14.225], [6.641, 9.567, 5.287], [3.904, 3.24, 8.494], [10.012, 4.357, 8.864], [6.609, 9.769, 9.701], [6.643, 8.289, 7.602], [3.517, 6.387, 9.696], [6.282, 5.431, 11.08], [0.954, 9.166, 9.965], [7.672, 0.173, 7.393], [0.588, 5.726, 14.668], [0.144, 10.117, 7.6], [0.609, 8.67, 5.432], [5.844, 3.1, 6.731], [0.024, 8.908, 8.681], [0.727, 7.261, 6.233], [7.322, 1.73, 5.207], [0.747, 7.192, 15.27], [10.115, 3.187, 13.963], [2.161, 5.55, 10.118], [1.306, 0.767, 5.675], [0.179, 10.134, 5.97], [2.03, 8.528, 11.051], [0.671, 2.4, 7.648], [2.337, 7.5, 15.6], [3.73, 6.478, 6.499], [7.495, 7.1, 5.473], [4.608, 0.949, 9.933], [7.357, 3.101, 6.113], [4.954, 0.261, 16.983], [10.306, 1.937, 19.093], [7.438, 7.158, 22.365], [1.358, 3.781, 18.633], [5.784, 3.41, 16.971], [8.586, 1.908, 22.793], [5.019, 5.282, 19.136], [8.912, 3.659, 20.98], [8.359, 3.539, 17.486], [10.294, 8.931, 19.188], [3.336, 5.404, 22.79], [0.938, 3.655, 20.787], [0.899, 8.907, 22.746], [1.102, 0.058, 18.664], [9.309, 5.338, 17.192], [8.587, 8.906, 22.793], [6.666, 3.757, 18.734], [6.187, 3.66, 20.78], [5.073, 9.385, 15.474], [3.995, 2.174, 17.254], [1.085, 7.381, 18.686], [7.438, 3.658, 22.366], [3.342, 8.911, 22.789], [6.146, 8.909, 22.734], [4.778, 8.91, 21.26], [0.132, 8.328, 14.316], [10.03, 8.908, 21.271], [3.341, 1.908, 22.789], [4.253, 6.502, 17.164], [3.658, 3.658, 20.972], [7.861, 10.183, 17.852], [2.26, 5.718, 18.863], [2.226, 8.951, 18.328], [3.662, 7.158, 20.98], [0.567, 1.758, 12.011], [4.777, 1.91, 21.259], [7.441, 0.156, 22.366], [0.897, 1.909, 22.748], [10.029, 1.909, 21.272], [2.191, 3.656, 22.37], [6.119, 0.195, 18.713], [1.466, 1.634, 14.786], [8.91, 7.161, 20.975], [6.141, 5.409, 22.737], [2.191, 7.158, 22.37], [6.188, 7.156, 20.778], [0.94, 7.161, 20.786], [7.468, 5.786, 18.282], [3.661, 0.161, 20.973], [3.19, 3.932, 17.686], [0.072, 0.428, 16.929], [2.196, 0.157, 22.371], [8.282, 5.228, 15.487], [5.882, 7.084, 18.463], [0.46, 3.993, 16.841], [3.852, 2.519, 15.215], [4.976, 1.955, 19.087], [0.894, 5.412, 22.738], [2.562, 9.572, 12.084], [8.584, 5.411, 22.789], [4.775, 5.407, 21.262], [7.172, 3.651, 15.438], [6.145, 1.911, 22.733], [5.236, 8.894, 19.184], [10.253, 5.363, 19.067], [1.334, 3.899, 14.731], [6.386, 8.281, 16.883], [8.914, 0.158, 20.98], [0.94, 0.157, 20.79], [6.189, 0.157, 20.78], [8.874, 1.493, 17.638], [10.025, 5.411, 21.265], [6.274, 6.314, 12.433], [0.126, 1.669, 13.583], [0.455, 0.669, 15.464], [0.086, 7.049, 16.831], [9.826, 2.079, 10.917], [2.281, 1.682, 18.225], [3.665, 10.282, 14.49], [9.96, 0.347, 14.279], [7.26, 1.106, 14.588], [3.65, 5.338, 18.214], [4.287, 3.971, 14.796], [7.746, 9.066, 16.773], [1.255, 7.291, 11.792], [7.434, 1.848, 19.019], [5.641, 4.655, 14.498], [3.083, 1.333, 14.346], [9.824, 3.859, 12.576], [3.209, 5.067, 15.128], [6.787, 9.688, 12.978], [5.695, 6.093, 13.795], [7.863, 1.688, 15.853], [3.684, 10.306, 12.751], [3.288, 1.377, 12.738], [4.821, 7.263, 14.701]]}, "structure_after_r2SCAN": {"cell_angstrom": [10.5, 10.5, 28.0], "elements": "O O O O Si O Si O O O O O Si O O Si Si Si O Si Si O O O Si O Si O O Si O O O Si O O O O O Si Si O O Si O O O O O Si Si O O O O O O Si Si O Si O O O Si Si O O Si O O Si O O Hf Hf O O O O O O O O O Hf Hf O Hf O Hf Hf Hf Hf O O Hf O Hf O O O O O O O O Hf Hf O Hf Hf Hf O O O Hf O O O O O O Hf O Hf O O O O O O Hf Hf O O O Hf O O O O Hf Hf O Be Be O Be O O O Be Be Be Be O O O Be Be O Be Be O Be O O", "tags": "101100001101111010111001000011101101111100010001011101000000111001010010112112121122211212111222212212111212222211222221211211111212212111122212111111111111111111111111", "positions_angstrom": [[3.297, 7.911, 10.269], [8.443, 6.073, 7.748], [4.893, 5.768, 10.205], [5.364, 9.997, 12.059], [9.724, 2.888, 8.229], [2.887, 0.908, 7.934], [4.263, 3.494, 6.902], [10.034, 6.24, 5.738], [8.598, 9.085, 15.484], [2.207, 3.678, 12.825], [4.219, 4.968, 6.235], [7.64, 5.502, 10.107], [3.439, 1.837, 9.168], [8.203, 9.389, 12.854], [10.039, 6.581, 9.985], [7.697, 0.242, 5.759], [2.112, 2.352, 11.866], [8.454, 5.959, 6.115], [6.856, 1.357, 11.179], [0.768, 6.015, 10.92], [3.612, 6.704, 15.424], [3.634, 6.554, 8.097], [2.22, 6.694, 5.932], [8.727, 3.034, 11.708], [1.938, 1.7, 6.847], [7.77, 4.581, 5.525], [6.352, 8.117, 6.019], [4.83, 7.526, 5.874], [6.175, 3.911, 11.49], [5.789, 0.248, 10.655], [6.422, 10.4, 14.353], [3.028, 2.708, 6.146], [8.909, 8.856, 8.958], [9.001, 5.624, 9.191], [8.655, 2.882, 7.042], [9.419, 1.905, 9.465], [0.109, 4.881, 11.81], [6.985, 2.483, 13.557], [2.389, 2.34, 10.292], [7.147, 2.73, 11.925], [7.491, 9.409, 8.402], [9.236, 10.458, 5.316], [0.541, 7.594, 7.833], [9.249, 9.426, 14.075], [6.641, 9.567, 5.287], [3.904, 3.24, 8.494], [10.012, 4.357, 8.864], [6.586, 9.77, 9.691], [6.643, 8.289, 7.602], [3.493, 6.415, 9.682], [6.273, 5.487, 11.006], [0.939, 9.178, 9.972], [7.672, 0.173, 7.393], [0.523, 5.861, 14.532], [0.144, 10.117, 7.6], [0.609, 8.67, 5.432], [5.844, 3.1, 6.731], [0.024, 8.908, 8.681], [0.727, 7.261, 6.233], [7.322, 1.73, 5.207], [0.712, 7.344, 15.077], [10.034, 3.288, 13.895], [2.142, 5.574, 10.107], [1.306, 0.767, 5.675], [0.179, 10.134, 5.97], [2.008, 8.544, 11.049], [0.671, 2.4, 7.648], [2.299, 7.66, 15.4], [3.73, 6.478, 6.499], [7.495, 7.1, 5.473], [4.572, 0.977, 9.923], [7.357, 3.101, 6.113], [4.931, 0.455, 16.82], [10.287, 2.132, 18.926], [7.425, 7.366, 22.174], [1.325, 3.975, 18.443], [5.745, 3.573, 16.796], [8.573, 2.116, 22.602], [4.975, 5.479, 18.95], [8.899, 3.867, 20.789], [8.33, 3.726, 17.303], [10.275, 9.124, 19.006], [3.323, 5.612, 22.6], [0.925, 3.863, 20.596], [0.886, 9.115, 22.555], [1.087, 0.242, 18.478], [9.277, 5.515, 16.976], [8.574, 9.114, 22.602], [6.639, 3.949, 18.54], [6.174, 3.868, 20.589], [5.015, 9.524, 15.352], [3.96, 2.357, 17.082], [1.046, 7.568, 18.482], [7.425, 3.866, 22.176], [3.329, 9.119, 22.598], [6.133, 9.117, 22.543], [4.765, 9.118, 21.069], [0.091, 8.474, 14.132], [10.017, 9.116, 21.08], [3.328, 2.116, 22.598], [4.212, 6.68, 16.964], [3.644, 3.866, 20.781], [7.837, 10.359, 17.701], [2.232, 5.926, 18.671], [2.192, 9.132, 18.113], [3.649, 7.367, 20.789], [0.511, 1.842, 11.942], [4.764, 2.118, 21.068], [7.428, 0.365, 22.175], [0.884, 2.118, 22.557], [10.016, 2.117, 21.081], [2.178, 3.865, 22.179], [6.093, 0.394, 18.527], [1.407, 1.752, 14.659], [8.897, 7.369, 20.784], [6.128, 5.617, 22.546], [2.178, 7.366, 22.18], [6.175, 7.365, 20.587], [0.927, 7.369, 20.595], [7.43, 5.975, 18.092], [3.648, 0.369, 20.782], [3.16, 4.119, 17.52], [0.028, 0.589, 16.777], [2.183, 0.366, 22.18], [8.225, 5.396, 15.297], [5.848, 7.268, 18.276], [0.422, 4.15, 16.669], [3.768, 2.691, 15.055], [4.949, 2.157, 18.913], [0.88, 5.62, 22.547], [2.516, 9.59, 12.094], [8.571, 5.619, 22.598], [4.762, 5.616, 21.071], [7.134, 3.804, 15.26], [6.132, 2.119, 22.542], [5.209, 9.091, 19.002], [10.219, 5.563, 18.873], [1.286, 4.038, 14.564], [6.361, 8.456, 16.718], [8.901, 0.366, 20.789], [0.927, 0.365, 20.6], [6.176, 0.365, 20.589], [8.842, 1.677, 17.474], [10.012, 5.619, 21.074], [6.306, 6.408, 12.329], [0.06, 1.786, 13.483], [0.402, 0.774, 15.312], [0.061, 7.226, 16.642], [9.782, 2.124, 10.875], [2.256, 1.86, 18.048], [3.598, 10.431, 14.426], [9.881, 0.477, 14.148], [7.198, 1.232, 14.481], [3.616, 5.534, 18.021], [4.215, 4.124, 14.597], [7.722, 9.24, 16.625], [1.246, 7.302, 11.791], [7.406, 2.046, 18.843], [5.586, 4.789, 14.348], [3.011, 1.455, 14.227], [9.74, 3.931, 12.501], [3.156, 5.23, 14.93], [6.732, 9.773, 12.889], [5.682, 6.232, 13.665], [7.793, 1.834, 15.735], [3.631, 10.386, 12.676], [3.231, 1.452, 12.633], [4.797, 7.41, 14.524]]}, "run_times": ["melt and quench of 2 cells with the learned potential PET-MAD, 64 runs (168 atoms): 2,757 to 4,748 s each on 4 vCPUs (AMD EPYC, Intel Xeon).", "r²SCAN relaxation, 128 runs (168 atoms): 110 to 756 s each on 16 vCPUs (AMD EPYC, Intel Xeon).", "HSE06 single point, 4 runs (168 atoms): 396 to 638 s each on 16 vCPUs (AMD EPYC, Intel Xeon)."]}